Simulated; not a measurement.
{"formula": "C12H17ClFNO", "space_group": "P2_1", "property": "Bader charges", "method": {"name": "r²SCAN+rVV10, with Bader's analysis of the density", "program": "our DFT code", "known_error": "In our tests on over 100 crystals, our DFT code's and VASP's mean charges of an element differed by 0.01 e in the median, and by about 0.3 e at most, in perchlorates, where our DFT code's match a calculation with all the electrons."}, "notes": ["Sites are numbered by element in the order of the structure's list, and are given only where an element's atoms differ by 0.05 e or more.", "A Bader charge is not an oxidation state: in a salt it's usually smaller, and in an alloy it also counts how the atoms share the space.", "Our own script averages the atoms' charges, and gives any maximum of the density on a bond between two like atoms of a non-metal or metalloid to those atoms.", "The remaining notes are on the crystal's structure and ground state.", "In a crystal of molecules, the gap in r²SCAN+rVV10 was typically 35 to 45% narrower than by G₀W₀ in our tests."], "values": {"mean_charges_e": {"C": 0.12, "H": 0.13, "O": -1.19, "N": -1.11, "Cl": -0.77, "F": -0.7}, "charges_of_unlike_sites_e": {"C1": -0.02, "C2": 0.05, "C3": -0.04, "C4": 0.05, "C5": -0.05, "C6": 0.52, "C7": 0.27, "C8": 0.0, "C9": 0.0, "C10": 0.01, "C11": 0.43, "C12": 0.28, "H1": 0.06, "H2": 0.01, "H3": 0.09, "H4": 0.01, "H5": 0.01, "H6": 0.08, "H7": 0.07, "H8": 0.6, "H9": 0.01, "H10": 0.08, "H11": 0.01, "H12": 0.08, "H13": 0.04, "H14": 0.48, "H15": 0.06, "H16": 0.48, "H17": 0.07}, "mean_basin_volumes_Å3": {"C": 9.0, "H": 5.8, "O": 16.6, "N": 10.1, "Cl": 34.3, "F": 15.6}}, "structure": {"cell": {"a": 7.678, "b": 5.866, "c": 12.879, "beta": 96.36}, "sites": [["C", "2a", 0.037, 0, 0.1652], ["C", "2a", 0.0503, 0.443, 0.6508], ["C", "2a", 0.0926, 0.8566, 0.089], ["C", "2a", 0.1006, 0.4153, 0.7691], ["C", "2a", 0.1139, 0.2153, 0.1792], ["C", "2a", 0.1269, 0.8385, 0.3866], ["C", "2a", 0.188, 0.3285, 0.5923], ["C", "2a", 0.2221, 0.9234, 0.0281], ["C", "2a", 0.2459, 0.2843, 0.1201], ["C", "2a", 0.2816, 0.5229, 0.7979], ["C", "2a", 0.297, 0.1357, 0.0459], ["C", "2a", 0.418, 0.4012, 0.7417], ["H", "2a", 0.0344, 0.6889, 0.0769], ["H", "2a", 0.0436, 0.6255, 0.6314], ["H", "2a", 0.0743, 0.3318, 0.2376], ["H", "2a", 0.1143, 0.2317, 0.7842], ["H", "2a", 0.1545, 0.8585, 0.4717], ["H", "2a", 0.1639, 0.3592, 0.5084], ["H", "2a", 0.1892, 0.1452, 0.6067], ["H", "2a", 0.2428, 0.5447, 0.3672], ["H", "2a", 0.2298, 0.9305, 0.3511], ["H", "2a", 0.2657, 0.8131, 0.969], ["H", "2a", 0.2787, 0.7048, 0.7778], ["H", "2a", 0.3089, 0.449, 0.1322], ["H", "2a", 0.3209, 0.5081, 0.8816], ["H", "2a", 0.3903, 0.5755, 0.6016], ["H", "2a", 0.4276, 0.2213, 0.7632], ["H", "2a", 0.4519, 0.3063, 0.5898], ["H", "2a", 0.4532, 0.9802, 0.2429], ["O", "2a", 0.1229, 0.6047, 0.3579], ["N", "2a", 0.3692, 0.4099, 0.6264], ["Cl", "2a", 0.4943, 0.4048, 0.3958], ["F", "2a", 0.4261, 0.1993, 0.988]], "relaxed_in": "r²SCAN+rVV10", "starting_structure": "a measured one from the Crystallography Open Database"}, "ground_state": {"method": "r²SCAN+rVV10", "program": "our DFT code", "energy_above_hull_meV_per_atom": 151, "magnetic_order": "none"}, "notes_on_the_results": {"notes": ["The remaining notes are on the crystal's structure and ground state.", "Its volume ends 6% smaller than in the measured structure from which it began. The calculation leaves out thermal and zero-point expansion."]}, "run_times": {"this_property": ["Our DFT code, r²SCAN+rVV10 single point with Bader charges (66 atoms, 80 k-points): 29 s on 16 vCPUs (AMD EPYC)."]}}